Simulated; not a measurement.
{"formula": "C15H14CoN2O4", "space_group": "P-1", "property": "refractive index and optical absorption", "method": {"name": "r²SCAN+rVV10 by independent particles, moved to HSE06's gap, without excitons, local fields, phonons or spin–orbit coupling", "program": "dft", "known_error": "We have no test on magnets, and in our tests on 54 other crystals with direct gaps over 1.2 eV, it missed the refractive index measured below the gap by 3% on average."}, "notes": ["The onsets share the error of HSE06's gap. In our tests on 44 magnetic insulators of 3d metals, HSE06 missed the measured gap, mostly an edge of absorption, by 0.7 eV on average, and was usually too wide.", "The remaining notes are on the crystal's structure and ground state.", "Without a U, the gap in r²SCAN+rVV10 of a compound with moments on an open d shell can be several times too narrow.", "r²SCAN+rVV10 can choose the wrong magnetic order, or give one to a crystal that really has none."], "caution": "Some of these results are doubtful; see the notes after them.", "values": {"refractive_index_at_long_wavelengths": 1.76, "electronic_permittivity": 3.09, "refractive_index_at_589_nm": 1.82, "refractive_index_at_589_nm_by_polarisation": {"at 43° from a": 1.57, "at 40° from b": 1.81, "at 46° from c": 2.04}, "birefringence_at_long_wavelengths": 0.365, "birefringence_at_589_nm": 0.47, "abbe_number": 12, "onset_of_direct_absorption_at_1_per_μm_eV": 3.07, "onset_above_band_gap_eV": 0.01, "onset_of_direct_absorption_at_10_per_μm_eV": 3.19, "direct_absorption_at_589_nm_per_μm": 0, "efficiency_of_an_ideal_solar_cell_0.5_μm_thick_by_direct_absorption_percent": 3.3}, "structure": {"cell": {"a": 8.603, "b": 8.708, "c": 9.663, "alpha": 95.5, "beta": 103.76, "gamma": 102.51}, "sites": [["N", "2i", 0.1788, 0.1568, 0.3337], ["N", "2i", 0.1965, 0.8342, 0.0329], ["H", "2i", 0.0096, 0.3195, 0.6844], ["H", "2i", 0.051, 0.9508, 0.3826], ["H", "2i", 0.0655, 0.6234, 0.0759], ["H", "2i", 0.1486, 0.504, 0.5356], ["H", "2i", 0.1712, 0.2603, 0.6299], ["H", "2i", 0.2298, 0.4588, 0.925], ["H", "2i", 0.2645, 0.9418, 0.5983], ["H", "2i", 0.2651, 0.6155, 0.2965], ["H", "2i", 0.3257, 0.5595, 0.682], ["H", "2i", 0.3281, 0.3601, 0.2996], ["H", "2i", 0.3619, 0.3548, 0.8666], ["H", "2i", 0.3514, 0.0395, 0.0084], ["H", "2i", 0.4318, 0.9466, 0.7722], ["H", "2i", 0.442, 0.6262, 0.4861], ["Co", "2i", 0.014, 0.8409, 0.8458], ["C", "2i", 0.1192, 0.636, 0.7193], ["C", "2i", 0.1432, 0.3508, 0.6991], ["C", "2i", 0.1598, 0.2089, 0.9205], ["C", "2i", 0.1658, 0.0419, 0.4161], ["C", "2i", 0.178, 0.7178, 0.1134], ["C", "2i", 0.1915, 0.5129, 0.6533], ["C", "2i", 0.2313, 0.3519, 0.8566], ["C", "2i", 0.288, 0.0379, 0.537], ["C", "2i", 0.2937, 0.7142, 0.2392], ["C", "2i", 0.32, 0.2714, 0.3708], ["C", "2i", 0.337, 0.9491, 0.0768], ["C", "2i", 0.4335, 0.1595, 0.5793], ["C", "2i", 0.4385, 0.8365, 0.2875], ["C", "2i", 0.4481, 0.2771, 0.4907], ["C", "2i", 0.4589, 0.9555, 0.201], ["O", "2i", -0.0107, 0.5936, 0.76], ["O", "2i", 0.1058, 0.0759, 0.8402], ["O", "2i", 0.1613, 0.2326, 0.052], ["O", "2i", 0.1893, 0.7824, 0.7339]], "relaxed_in": "r²SCAN+rVV10", "starting_structure": "a measured one from the Crystallography Open Database"}, "ground_state": {"method": "r²SCAN+rVV10", "program": "dft", "energy_above_hull_meV_per_atom": 168, "magnetic_order": "antiferromagnetic"}, "notes_on_the_results": {"notes": ["Every transition is moved up by 1.67 eV, which makes the least direct gap 3.07 eV, as in HSE06. That is also its band gap, to within 0.02 eV.", "The transition across r²SCAN+rVV10's least direct gap is weak: its Kane energy 2|p|²/m is 0.05 eV, as a mean over polarisations. That is summed over the 2 transitions within about 0.03 eV of the lowest. The first transition at that point whose mean Kane energy is 1 eV or more lies 2.38 eV higher.", "Some polarisation reaches 1 per μm at 3.07 eV, and each has done so by 3.62 eV. But they don't all reach it at once until 4.99 eV.", "Up to 10 eV, the mean ε₂, smoothed by 0.1 eV, has 6 peaks, of which the lowest in energy and the most prominent are 2.4 at 3.3 eV, 3.1 at 5.7 eV, 2.3 at 6.7 eV and 2.4 at 7.4 eV.", "Sunlight (AM1.5G) offers 1.6 mA/cm² above the band gap of 3.06 eV, of which a film 500 nm thick on a mirror, with no reflection at its front, absorbs 1.3. With only the radiative loss of a perfect absorber with that gap, a film's efficiency would be 3.3%. That is as uncertain as the absorption near the edge.", "The shift exceeds the gap that it corrects, so the strength of the absorption near the edge is uncertain. Where that absorption is strong, the index is uncertain too, even at long wavelengths. In a magnet one shift for all transitions is crude, and those within an ion's own shell, which colour many such crystals, are missing. Local fields would lower the index and the absorption most for light polarised perpendicular to its layers. In our tests on four layered semiconductors, that index less the one within the layers was 0.2 to 0.6 too high, so a large birefringence may be half the real one, and a small one many times too small or of the wrong sign."]}, "run_times": {"this_property": ["HSE06 single point with band energies (144 atoms, 4 k-points, bands at 3 k-points, spin-polarised): 2.5 min on 32 vCPUs (AMD EPYC).", "r²SCAN+rVV10 single point with independent-particle optics (144 atoms, 36 k-points, 605 bands, k·p interpolation between the k-points, spin-polarised): 8.5 min on 16 vCPUs (AMD EPYC).", "r²SCAN+rVV10 single point with independent-particle optics (144 atoms, 36 k-points, 1 k-point for the optics, 189 empty bands, spin-polarised): 10 min on 16 vCPUs (AMD EPYC).", "Together these used 6.3 vCPU-hours."]}}